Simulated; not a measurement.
{"formula": "Zr2FeNiSb2", "space_group": "I-42d", "property": "relaxed structure and formation energy", "method": {"name": "r²SCAN", "program": "dft", "known_error": "On compounds other than oxides and halides in our tests, it missed measured formation enthalpies by 0.06 eV per atom and volumes by 1.6% on average. Its competing phases and elements may have used one too. Put on one zero, their energies agreed within 0.13 meV per atom in nine of ten, but about one magnetic run in fifty ended in another state."}, "notes": ["A learned potential took the relaxation's first steps, and DFT finished it. No distortion of lower symmetry was looked for, except any that an order of spins or orbitals brings, so the crystal may be unstable against one.", "The values with spin–orbit coupling rest on a further run, with no atom moved. All the others leave it out.", "The hull is built from a list of measured and predicted phases of these elements, in the same method. Most of those were relaxed by a learned potential and then loosely by DFT, which in a few left the potential's cell as it was.", "In our tests the cohesive energies of 22 transition metals missed by 0.4 eV per atom on average, and a compound carries its elements' errors in proportion.", "Our list of phases has no other structure of this formula, so none was compared.", "r²SCAN puts the magnetic metals Cr, Fe and Co too low in energy beside many of their compounds, so one that has been made can seem unstable, most of all where that element is among its competing phases. In our tests, the formation energies of CoSb, Co₂P, Zr₂Co, HfCo₂, FeGe, FeSi and Cr₃Si lay about 0.1 to 0.2 eV per atom above measured ones, but those of Pt's alloys with Cr or Fe (CrPt₃, FePt, FePt₃ and Fe₃Pt) lay about as far below."], "caution": "Some of these results are doubtful; see the notes after them.", "values": {"formation_energy_eV_per_atom": -0.681, "energy_above_hull_meV_per_atom": 0, "cohesive_energy_eV_per_atom": 4.98, "band_gap_eV": 0.71, "gap_is_direct": false, "least_direct_gap_eV": 1.21, "density_g_per_cm3": 7.95, "volume_Å3_per_atom": 18.82, "magnetic_order": "none", "formation_energy_with_spin_orbit_eV_per_atom": -0.679, "band_gap_with_spin_orbit_eV": 0.7, "least_direct_gap_with_spin_orbit_eV": 1.21, "dimensions_of_bonding": 3, "is_polar": false, "nearest_neighbours_Å": {"Fe–Sb": 2.62, "Zr–Fe": 2.62, "Zr–Ni": 2.65}, "neighbours": {"Zr": "2 Fe at 2.62 Å, 2 Ni at 2.65 Å and 6 Sb at 2.99 to 3.10 Å", "Fe": "4 Sb at 2.62 Å and 4 Zr at 2.62 Å", "Ni": "4 Zr at 2.65 Å and 4 Sb at 2.65 Å", "Sb": "2 Fe at 2.62 Å, 2 Ni at 2.65 Å and 6 Zr at 2.99 to 3.10 Å"}, "lowest_mixture_of_other_formulas": [{"formula": "Zr3Ni4Sb4", "space_group": "I-42m", "share_of_atoms": 0.458, "formation_energy_eV_per_atom": -0.731, "structure_is_from": "OQMD"}, {"formula": "Zr10Sb7", "space_group": "P-31m", "share_of_atoms": 0.236, "formation_energy_eV_per_atom": -0.831, "structure_is_from": "our own calculations"}, {"formula": "Fe", "share_of_atoms": 0.167}, {"formula": "ZrSb", "space_group": "Cmcm", "share_of_atoms": 0.139, "formation_energy_eV_per_atom": -0.814, "structure_is_from": "the Materials Project"}], "energy_above_that_mixture_meV_per_atom": -36}, "structure": {"cell": {"a": 6.092, "c": 12.17}, "sites": [["Zr", "8d", 0.246, 0.25, 0.125], ["Fe", "4a", 0, 0, 0], ["Ni", "4b", 0, 0, 0.5], ["Sb", "8d", 0.7548, 0.25, 0.125]], "relaxed_in": "r²SCAN", "before_relaxation": {"source": "a calculated one from the Open Quantum Materials Database", "space_group": "I-42d", "cell": {"a": 6.125, "c": 12.227}, "sites": [["Zr", "8d", 0.2463, 0.25, 0.125], ["Fe", "4a", 0, 0, 0], ["Ni", "4b", 0, 0, 0.5], ["Sb", "8d", 0.7553, 0.25, 0.125]]}}, "notes_on_the_results": {"notes": ["The formation energy is relative to ω-Zr (lower in r²SCAN than its usual form), ferromagnetic bcc Fe, ferromagnetic fcc Ni and rhombohedral Sb.", "The relaxed crystal is itself among the listed phases, one from OQMD.", "No moments survive from a start with parallel spins.", "The band gap is indirect, from the zone-boundary point k = (0.5, 0.5, 0) to a point near k = (0, 0, 0.74). The least direct gap lies at Γ. Here k is in the reciprocal axes of the conventional cell.", "Without spin–orbit coupling, a narrow gap in r²SCAN of a compound of Sb, Te, Hg or Tl can be too wide as well as too narrow."]}, "run_times": {"relaxation_and_ground_state": ["The learned potential PET-OMat, first guess at the structure, which DFT may not use (12 atoms): 10 s on 4 vCPUs (Intel Xeon).", "r²SCAN single point, 4 runs (12 atoms): from 11 s (75 k-points) to 30 s (75 k-points, spin-polarised) on 4 vCPUs (AMD EPYC), summing to 85 s.", "r²SCAN relaxation (12 atoms, 75 k-points, 4 steps): 23 s on 4 vCPUs (AMD EPYC).", "r²SCAN single point with band energies, 2 runs (12 atoms, 5×5×5 k-mesh): 20 s (bands at 21 k-points) and 36 s (bands at 71 k-points) on 4 vCPUs (AMD EPYC).", "r²SCAN+SOC single point with band energies (12 atoms, 75 k-points, bands at 11 k-points): 30 s on 16 vCPUs (AMD EPYC).", "Together these used 20 vCPU-minutes."]}}